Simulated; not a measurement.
{"formula": "Li4GdSbO6", "space_group": "C2", "property": "magnetic ordering temperature, exchange couplings and magnons", "method": {"name": "r²SCAN fit to collinear orders' energies, with a classical Monte Carlo", "program": "The DFT code and UppASD 6.0.2", "known_error": "Our tests had too few crystals with such spins to give its error."}, "notes": ["These values belong to the calculated collinear order, which may well not be the real one, and another order would have others.", "The couplings are from the energies of collinear orders, with the relaxed crystal held. 10 runs were made, in cells of up to 24 atoms. The k-meshes have 40 points.", "The values leave out spin–orbit coupling.", "The remaining notes are on the crystal's structure and ground state.", "The gap in r²SCAN is typically 20 to 30% too narrow, by our tests.", "r²SCAN can choose the wrong magnetic order, or give one to a crystal that really has none."], "caution": "The crystal's structure or ground state is in some doubt; see the notes after the results.", "structure": {"cell": {"a": 5.414, "b": 9.8, "c": 5.197, "beta": 107.07}, "sites": [["Li", "2a", 0, 0, 0], ["Li", "2a", 0, 0.2681, 0], ["Li", "2a", 0, 0.675, 0], ["Li", "2b", 0, 0.8041, 0.5], ["Gd", "2b", 0, 0.4686, 0.5], ["Sb", "2b", 0, 0.1391, 0.5], ["O", "4c", 0.2084, -0.0068, 0.7342], ["O", "4c", 0.2184, 0.2843, 0.7327], ["O", "4c", 0.2345, 0.1412, 0.2654]], "relaxed_in": "r²SCAN", "starting_structure": "a calculated one from the Open Quantum Materials Database"}, "values": {"curie_temperature_K": null}, "ground_state": {"method": "r²SCAN", "program": "dft", "energy_above_hull_meV_per_atom": 60, "magnetic_order": "ferromagnetic", "kind_of_order_is_decided_in_this_method": false}, "notes_on_the_results": {"notes": ["They are fitted to E = −Σ J e·e over pairs of unit vectors, so a positive J favours parallel spins. There are 5 couplings, out to 7.1 Å, which take in those of longer bonds. They have as many terms as there are energies, so nothing tests the fit. The spins are Gd 7.0 μB, by the orders' net moments.", "No coupling reaches 0.01 meV, so its spins are as good as free, and there are no values.", "The remaining notes are on the crystal's structure and ground state.", "The magnetic order is undecided, since the lowest states are too close to rank with confidence.", "The gap depends on the order: in r²SCAN and on the same k-points, another state, with opposed spins and no net moment, has a gap that is 0.13 eV wider."]}, "run_times": {"this_property": ["r²SCAN single point, 6 runs (24 atoms, 40 k-points, spin-polarised): 23 to 46 s each on 4 vCPUs (Intel Xeon), summing to 3.5 min.", "r²SCAN single point, 4 runs (24 atoms, 40 k-points, spin-polarised): 16 to 22 s each on 16 vCPUs (Intel Xeon), summing to 72 s.", "Together these used 33 vCPU-minutes."]}}